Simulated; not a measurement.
{"formula": "SrGaTcO5", "space_group": "C2/c", "property": "relaxed structure and formation energy", "method": {"name": "r²SCAN", "program": "dft", "known_error": "On oxides and halides in our tests, it missed measured formation enthalpies by 0.07 eV per atom and volumes by 1% on average. Its competing phases and elements may have used any of our builds. Put on one zero, their energies agreed within 0.13 meV per atom in nine of ten, but about one magnetic run in fifty ended in another state."}, "notes": ["A learned potential took the relaxation's first steps, and DFT finished it. No distortion of lower symmetry was looked for, except any that an order of spins or orbitals brings, so the crystal may be unstable against one.", "The hull is built from a list of measured and predicted phases of these elements, in the same method. Most of those were relaxed by a learned potential and then loosely by DFT, which in a few left the potential's cell as it was.", "In our tests the cohesive energies of 22 transition metals missed by 0.4 eV per atom on average, and a compound carries its elements' errors in proportion.", "The density takes Tc's mass number as 98.", "A label such as O1 counts that element's sites, in the structure's order.", "Our list of phases has no other structure of this formula, so none was compared.", "Technetium has no stable isotope, so this crystal is radioactive.", "Its gap is called direct or indirect in the zone of the magnetic cell, which is twice as large as the crystal's primitive cell and folds its bands.", "r²SCAN can choose the wrong magnetic order, or give one to a crystal that really has none."], "caution": "Some of these results are doubtful; see the notes after them.", "values": {"formation_energy_eV_per_atom": -2.211, "energy_above_hull_meV_per_atom": 50, "cohesive_energy_eV_per_atom": 5.35, "band_gap_eV": 0.06, "gap_is_direct": true, "least_direct_gap_eV": 0.06, "density_g_per_cm3": 5.29, "volume_Å3_per_atom": 13.15, "magnetic_order": "antiferromagnetic", "kind_of_order_is_decided_in_this_method": true, "net_moment_μB_per_formula_unit": 0.0, "dimensions_of_bonding": 3, "is_polar": false, "nearest_neighbours_Å": {"Ga–O": 1.83, "Tc–O": 1.88, "Sr–O": 2.53}, "neighbours": {"Sr": "9 O (7 at 2.53 to 2.62 and 2 at 3.41 Å) and 1 Ga at 3.31 Å [2 more O at 3.72 Å]", "Ga": "4 O (2 at 1.83 and 2 at 1.85 Å) [GaO₄ tetrahedron, angles 99 to 114°]", "Tc": "6 O (2 at 1.88, 2 at 1.97 and 2 at 2.00 Å) [TcO₆ octahedron]", "O1": "2 Tc at 1.88 Å (153° apart) and 1 Sr at 2.61 Å", "O2": "1 Ga at 1.83 Å, 1 Tc at 2.00 Å (Ga–O–Tc 124°) and 2 Sr at 2.53 and 2.62 Å", "O3": "1 Ga at 1.85 Å, 1 Tc at 1.97 Å (Ga–O–Tc 143°) and 2 Sr at 2.54 and 3.41 Å"}, "shortest_distances_of_other_pairs_Å": {"Ga–Tc": 3.38, "Sr–Tc": 3.52, "Tc–Tc": 3.65}, "lowest_mixture_of_other_formulas": [{"formula": "SrTcO4", "space_group": "I4_1/a", "share_of_atoms": 0.375, "formation_energy_eV_per_atom": -2.267, "structure_is_from": "OQMD"}, {"formula": "Ga2O3", "space_group": "C2/m", "share_of_atoms": 0.312, "formation_energy_eV_per_atom": -2.087, "structure_is_from": "the Materials Project"}, {"formula": "SrTcO3", "space_group": "Imma", "share_of_atoms": 0.312, "formation_energy_eV_per_atom": -2.427, "structure_is_from": "the Materials Project"}], "energy_above_that_mixture_meV_per_atom": 50}, "structure": {"cell": {"a": 6.851, "b": 9.211, "c": 7.3, "beta": 114}, "sites": [["Sr", "4e", 0, 0.332, 0.25], ["Ga", "4e", 0, 0.6909, 0.25], ["Tc", "4a", 0, 0, 0], ["O", "4e", 0, 0.0481, 0.25], ["O", "8f", 0.0988, 0.2011, 0.5944], ["O", "8f", 0.2006, 0.4388, 0.9143]], "relaxed_in": "r²SCAN", "before_relaxation": {"source": "a calculated one from the Alexandria database", "space_group": "C2/c", "cell": {"a": 6.95, "b": 9.309, "c": 7.408, "beta": 114.43}, "sites": [["Sr", "4e", 0, 0.3302, 0.25], ["Ga", "4e", 0, 0.6911, 0.25], ["Tc", "4a", 0, 0, 0], ["O", "4e", 0, 0.0446, 0.25], ["O", "8f", 0.0979, 0.2033, 0.5927], ["O", "8f", 0.2003, 0.4409, 0.9114]]}}, "notes_on_the_results": {"notes": ["Through its 9 O, Sr shares edges with 4 Sr, 3 Ga and 4 Tc, and corners with 2 Ga and 2 Tc. Through its 4 O, Ga shares edges with 3 Sr, and corners with 2 Sr and 4 Tc. Through its 6 O, Tc shares edges with 4 Sr, and corners with 2 Sr, 4 Ga and 2 Tc (Tc–O–Tc 153°).", "The formation energy is relative to fcc Sr (ferromagnetic in r²SCAN, unlike the real metal; the moments lower that metal by about 8 meV per Sr atom), α-Ga, hcp Tc and O₂ molecules.", "Without a U, the gap in r²SCAN of a compound with moments on an open d shell can be several times too narrow."]}, "run_times": {"relaxation_and_ground_state": ["The learned potential PET-MAD, first guess at the structure, which DFT may not use (16 atoms): 18 s on 4 vCPUs (Intel Xeon).", "r²SCAN single point, 2 runs (16 atoms): 27 s (144 k-points, light settings) and 34 s (48 k-points, spin-polarised) on 4 vCPUs (Intel Xeon).", "r²SCAN single point, 20 runs (spin-polarised): from 8 s (16 atoms, 144 k-points, light settings) to 2.9 min (32 atoms, 256 k-points) on 16 vCPUs (Intel Xeon), summing to 18 min.", "r²SCAN relaxation, 8 runs (spin-polarised): from 30 s (16 atoms, 192 k-points, 5 steps) to 4.4 min (32 atoms, 112 k-points, 10 steps) on 16 vCPUs (Intel Xeon), summing to 13 min.", "r²SCAN single point with band energies, 2 runs (32 atoms, 90 k-points, spin-polarised): 77 s (bands at 12 k-points) and 1.7 min (bands at 125 k-points) on 16 vCPUs (Intel Xeon).", "Together these used 9.2 vCPU-hours."]}}